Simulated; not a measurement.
{"formula": "YBiV2O8", "space_group": "I-4m2", "property": "effective masses", "method": {"name": "r²SCAN without spin–orbit coupling or phonons, as the bare bands' conductivity masses, averaged over each edge's carriers at 300 K", "program": "The DFT code and BoltzTraP2 26.3.1", "known_error": "In our tests against HSE06 with spin–orbit coupling, r²SCAN's mean masses were 8% off for the electrons of 12 semiconductors and 13% off for the holes of nine, which were mostly too light."}, "notes": ["A carrier's mass is the harmonic mean over directions.", "The distance to the next band is the least at one k-point, among the states within 0.1 eV of the edge.", "Spin–orbit coupling on its heavy atoms can change the masses markedly.", "Coordinates of k are in the reciprocal axes of the conventional cell."], "caution": "Some of these results are doubtful; see the notes after them.", "values": {"electron_mass_mₑ": 1.7, "electron_masses_by_direction_mₑ": {"in the ab plane": 1.9, "along c": 1.4}, "electron_density_of_states_mass_mₑ": 1.6, "effective_density_of_conduction_states_at_300_K_per_cm3": 5.3e+19, "conduction_bottom_at": "Γ", "distance_to_the_next_conduction_band_eV": 0.52, "hole_mass_mₑ": 1.4, "hole_masses_by_direction_mₑ": {"in the ab plane": 1.9, "along c": 0.97}, "hole_density_of_states_mass_mₑ": 2.3, "effective_density_of_valence_states_at_300_K_per_cm3": 8.8e+19, "valence_top_at": "zone-boundary point k = (0.5, 0.5, 0.5)", "distance_to_the_next_valence_band_eV": 0.59}, "structure": {"cell": {"a": 7.219, "c": 6.362}, "sites": [["Y", "2a", 0, 0, 0], ["Bi", "2c", 0, 0.5, 0.25], ["V", "2b", 0, 0, 0.5], ["V", "2d", 0, 0.5, 0.75], ["O", "8i", 0.1795, 0, 0.6749], ["O", "8i", 0.3148, 0, 0.0816]], "relaxed_in": "r²SCAN", "starting_structure": "a calculated one from the Materials Project"}, "ground_state": {"method": "r²SCAN", "program": "dft", "energy_above_hull_meV_per_atom": 5, "magnetic_order": "none"}, "notes_on_the_results": {"notes": ["With spin–orbit coupling the conduction bottom is at a point near k = (0.17, 0.17, 0.56), so the electrons' masses may differ from these.", "The remaining notes are on the crystal's structure and ground state.", "Without spin–orbit coupling, a wide gap in r²SCAN of an oxide of Bi is typically within about 10% of the measured edge of absorption."]}, "run_times": {"this_property": ["r²SCAN single point with band energies (12 atoms, 4×4×4 k-mesh, bands at 40 k-points): 17 s on 4 vCPUs (AMD EPYC).", "r²SCAN single point with band energies, 4 runs (12 atoms, 4×4×4 k-mesh): from 13 s (bands at 120 k-points) to 15 s (bands at 320 k-points) on 16 vCPUs (AMD EPYC), summing to 55 s.", "BoltzTraP2, band interpolation and Boltzmann transport (12 atoms, 3 bands, 319 irreducible k-points): 5 s on 4 vCPUs (Intel Xeon).", "Together these used 16 vCPU-minutes."]}}